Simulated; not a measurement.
{"formula": "CaAl2TeO6", "space_group": "C2/c", "property": "spin–orbit splittings at the band edges", "method": {"name": "r²SCAN with spin–orbit coupling", "program": "dft", "known_error": "In our tests on 11 semiconductors with no atom heavier than tellurium, r²SCAN's split-off energies were typically 5% under the measured ones (in Carrier and Wei, arXiv:cond-mat/0403409), while its gaps are usually too narrow, and its spin splittings have had only one test against measurement (Sakano et al., arXiv:1205.3005)."}, "notes": ["The bands, and so the gap, were made self-consistent with spin–orbit coupling, with no atom moved.", "The crystal has an inversion, which with time reversal keeps every level twofold, so no band's spins are split.", "Coordinates of k are in the reciprocal axes of the conventional cell.", "The remaining notes are on the crystal's structure and ground state.", "The gap in r²SCAN is typically 20 to 30% too narrow, by our tests."], "structure": {"cell": {"a": 10.32, "b": 9.212, "c": 5.808, "beta": 107.35}, "sites": [["Ca", "4e", 0, 0.1003, 0.25], ["Al", "8f", 0.2136, 0.4103, 0.2397], ["Te", "4e", 0, 0.7153, 0.25], ["O", "8f", 0.1054, 0.1307, 0.6658], ["O", "8f", 0.1179, 0.2586, 0.1002], ["O", "8f", 0.191, 0.458, 0.5154]], "relaxed_in": "r²SCAN", "starting_structure": "a calculated one from the Alexandria database"}, "values": {"r²SCAN_gap_without_the_coupling_eV": 3.62, "r²SCAN_gap_with_the_coupling_eV": 3.59, "valence_top_at": "zone-boundary point k = (1, 0, 0)", "conduction_bottom_at": "near k = (0.04, 0.62, 0)", "valence_spin_splitting_meV": 0, "valence_spin_splitting_coefficient_α_eV_Å": 0, "conduction_spin_splitting_meV": 0, "conduction_spin_splitting_coefficient_α_eV_Å": 0}, "ground_state": {"method": "r²SCAN", "program": "dft", "energy_above_hull_meV_per_atom": 95, "magnetic_order": "none"}, "notes_on_the_results": {"notes": ["Without the coupling, neither edge is a threefold level that lies clear of the other bands, so no split-off energy is given."]}, "run_times": {"this_property": ["r²SCAN+SOC single point with band energies (20 atoms, 36 k-points, with a search for the band edges over many further k-points): 14 s on 16 vCPUs (AMD EPYC)."]}}